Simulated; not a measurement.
{"property": "core-level binding energies and their shifts (XPS)", "surface": "TiN(111), with a full layer of O in the places of the next N, and H on one O in three", "species": "SF6 (sulfur hexafluoride), after a reaction on the surface. It is split into F4S (with no bond to the surface) and 2 × F (bonded to the surface's Ti). Within the adsorbate 2 S–F bonds opened. Within the slab 3 Ti–N bonds opened.", "series": ["Core levels of the products of the adsorption of fluorinating gases on TiN(111), with a full layer of O in the places of the next N, and H on one O in three, changing the gas", "Core levels of the products of the adsorption of the compounds MF6 on TiN(111), with a full layer of O in the places of the next N, and H on one O in three, changing the central atom M", "Core levels of the products of the adsorption of SF6 on the metals, nitrides and oxides that meet in selective deposition, changing the surface", "Core levels of the products of the adsorption of SF6 on TiN(111), changing how the surface is ended"], "slab": "The slab was cut from the bulk crystal, with 7 atomic layers, of which 4 are Ti. The lowest 3 are held at the bulk's places. A held layer of O covers its back. Here its cell has 48 Ti, 36 N, 24 O, 4 H, S and 6 F in all, on 0.93 nm², which makes 1.08 of the added species per nm². The full, ordered layer is an idealised ending.", "definition": "A binding energy is the energy that takes one electron out of that atom's core shell, with the other electrons relaxed and the nuclei held, as in the main line of an X-ray photoelectron spectrum (XPS). It counts from the Fermi level. For a shift from a gas, the clean face's work function is added. A shift is this line less the other, so that a positive one is a higher binding energy. Its initial-state part is the change in the depth of the shell's Kohn–Sham level without a hole, and its final-state part is the rest, which is negative where the hole is better screened. Satellites, multiplets and vibrations are left out.", "method": "Plane-wave PAW DFT in VASP 6.6.1, in r²SCAN, RPBE and PBEsol, all on that one structure, with a cutoff of 450 eV, real-space projectors, Gaussian smearing of 0.15 eV, a shifted 3×3 mesh, and the Coulomb kernel cut off across the vacuum. The PAW files are Ti_sv, N_GW, O, H, S_GW and F. Each energy is the difference of two self-consistent total energies, with and without the hole (ΔSCF). The hole is spherical and has no spin, and the rest of the core is frozen. The runs have no spin. The electron goes to the Fermi level. Our own classical correction, for a charge and its mirror image with the calculated dipole, takes out the repulsion of the hole's periodic images. Charges are Bader's, from critic2, and count the hole's own. They're only a rough guide to a shift, since a hole makes its atom's basin swell, and the border between two atoms of one element moves easily. So a species' gain of Bader electrons overstates what the hole draws from the slab, most of all where its atom is bonded to the surface. A bond here is a distance within about 0.4 Å of the sum of two covalent radii.", "scale": "The calculation gives only differences, so each functional is made to match one measured line of each element, which no shift depends on: F 1s at 694.31 eV in HF gas (as given by Beach, 1985); S 2p3/2 at 170.2 eV in H2S gas (as given by Jolly, 1980); Ti 2p3/2 at 453.8 eV from the Fermi level in titanium (as given by the X-Ray Data Booklet); N 1s at 405.52 eV in NH3 gas (as given by Jana and Herbert, 2023).", "known_errors": "Our lab check was on faces of metals, clean and with atoms or small molecules. r²SCAN missed 19 measured shifts of the substrate's own top atoms by 0.07 eV on average, or 20% of their mean size (RPBE by 0.06 eV and PBEsol by 0.06 eV), and by 0.1 at most, and had the right sign in 15 of the 15 of 0.2 eV or more. It missed 34 binding energies by 0.20 eV on average, or 0.05% (RPBE by 0.26 eV and PBEsol by 0.27 eV), and by 0.7 at most. In a change of those from one species or surface to another it missed by 0.29 eV, or 23% of the changes' mean size. That met our own marks. It had no case like this one, with such a species on this sort of substrate, so these values' errors may be larger. The scale of Ti is set in a metallic crystal, and carries over to other materials less well. On such scales r²SCAN's binding energies of gases were off from measurements by -0.1 to +0.1 eV for Sn, -1.2 to -0.3 eV for Ti, -1.1 to -0.3 eV for Cr, +0.3 to +0.4 eV for Fe and +0.2 to +0.9 eV for Co (at most 0.3%), and no other element was tested. A distance between such a line and another element's has that error too, and shifts between like compounds should be surer. On the molecules by which we chose the PAW files, r²SCAN's shifts differed on average from those of all-electron PySCF, whose whole core relaxes, by 0.03 eV for F (3%; 8 molecules; 0.01 eV in the final-state part alone), 0.29 eV for S (6%; 6 molecules; 0.05 eV in the final-state part alone), 0.09 eV for Ti (3%; 3 molecules; 0.10 eV in the final-state part alone) and 0.04 eV for N (1%; 8 molecules; 0.02 eV in the final-state part alone). In tests on Al, Cu or Ru, a line moved by 0.02 eV on average and 0.07 at most with the holes twice as far apart, at the same coverage (6 holes, in PBEsol); by 0.01 eV on average and 0.02 at most with a finer k-mesh (6 holes, in PBEsol); by 0.04 eV on average and 0.14 at most with a cutoff of 600 eV and exact projectors (6 holes, in r²SCAN). At the top of a tall species the holes' distance moved one by 0.11 eV. No thicker slab of a metal was tested. No shift of a surface species from a free molecule was checked against measurements, and such a one also has the error of the face's vacuum level. The lines are for this coverage, and include the field of the species in the other cells. In three PBEsol tests outside metals, a quarter of the coverage moved a line by 0.14 to 0.37 eV, or 14 to 27% of the species' change to the vacuum level. A line also depends on its structure: bonds 0.02 Å shorter moved one molecule's Hf 4f by 0.22 eV.", "substrate": {"about": "Its own lines are of a hole in a supercell of 128 atoms of the bulk crystal, at the slab's calculated lattice. The scales' crystals have lattices of their own, so even a pure metal's line can differ a little from the one that sets its scale.", "binding_energy_eV": {"Ti 2p3/2": {"r²SCAN": 454.73, "RPBE": 454.75, "PBEsol": 454.76}, "N 1s": {"r²SCAN": 397.22, "RPBE": 397.22, "PBEsol": 397.43}}, "clean_face's_work_function_eV": {"r²SCAN": 3.48, "RPBE": 3.35, "PBEsol": 3.56}, "work_function_with_the_species_in_r²SCAN_eV": 4.85}, "lines": [{"line": "F 1s", "atom": "F1", "which_is": "F, bonded to Ti of the surface", "atoms_like_it_with_itself": 2, "bond_lengths_ang": {"surface Ti": [1.81]}, "height_over_the_clean_face's_outermost_heavy_atom_ang": 2.4, "binding_energy_eV": {"r²SCAN": 684.75, "RPBE": 684.61, "PBEsol": 684.68}, "shifts": [{"from": "free SF6's F bonded to S", "eV": {"r²SCAN": -6.65, "RPBE": -6.62, "PBEsol": -6.55}, "initial-state_part_in_r²SCAN_eV": -3.37, "final-state_part_in_r²SCAN_eV": -3.28}], "in_r²SCAN": {"bader_charge_without_and_with_the_hole_e": [-0.66, 0.01], "species'_gain_of_bader_electrons_with_the_hole": 0.45, "correction_for_the_hole's_images_already_included_eV": -0.09}}, {"line": "S 2p3/2", "atom": "S2", "which_is": "S in F4S (which has no bond to the surface), bonded to 4 F", "atoms_like_it_with_itself": 1, "bond_lengths_ang": {"F": [1.56, 1.57, 1.65, 1.76]}, "height_over_the_clean_face's_outermost_heavy_atom_ang": 2.5, "doubt": "The hole draws much of an electron from the slab, although its species has no bond to the surface. That state may be weak in a spectrum, whose main line would then lie higher.", "binding_energy_eV": {"r²SCAN": 168.41, "RPBE": 168.15, "PBEsol": 168.14}, "shifts": [{"from": "free SF6's S bonded to 6 F", "eV": {"r²SCAN": -8.19, "RPBE": -8.06, "PBEsol": -7.87}, "initial-state_part_in_r²SCAN_eV": -4.24, "final-state_part_in_r²SCAN_eV": -3.95}], "in_r²SCAN": {"bader_charge_without_and_with_the_hole_e": [2.58, 1.86], "species'_gain_of_bader_electrons_with_the_hole": 1.01, "correction_for_the_hole's_images_already_included_eV": 0.0}}, {"line": "F 1s", "atom": "F3", "which_is": "F in F4S (which has no bond to the surface), bonded to S", "atoms_like_it_with_itself": 2, "bond_lengths_ang": {"S": [1.76]}, "hydrogen_bonds": ["accepted from O, 1.76 Å from the H"], "height_over_the_clean_face's_outermost_heavy_atom_ang": 2.5, "doubt": "The hole draws much of an electron from the slab, although its species has no bond to the surface. That state may be weak in a spectrum, whose main line would then lie higher.", "binding_energy_eV": {"r²SCAN": 685.47, "RPBE": 685.35, "PBEsol": 685.41}, "shifts": [{"from": "free SF6's F bonded to S", "eV": {"r²SCAN": -5.93, "RPBE": -5.89, "PBEsol": -5.83}, "initial-state_part_in_r²SCAN_eV": -2.88, "final-state_part_in_r²SCAN_eV": -3.05}], "in_r²SCAN": {"bader_charge_without_and_with_the_hole_e": [-0.65, 0.02], "species'_gain_of_bader_electrons_with_the_hole": 0.58, "range_of_the_like_atoms'_initial-state_shifts_from_this_one_eV": [0.0, 0.66], "correction_for_the_hole's_images_already_included_eV": -0.09}}, {"line": "F 1s", "atom": "F4", "which_is": "F in F4S (which has no bond to the surface), bonded to S", "atoms_like_it_with_itself": 2, "bond_lengths_ang": {"S": [1.56]}, "height_over_the_clean_face's_outermost_heavy_atom_ang": 4.0, "doubt": "The hole draws much of an electron from the slab, although its species has no bond to the surface. That state may be weak in a spectrum, whose main line would then lie higher.", "binding_energy_eV": {"r²SCAN": 687.5, "RPBE": 687.29, "PBEsol": 687.34}, "shifts": [{"from": "free SF6's F bonded to S", "eV": {"r²SCAN": -3.9, "RPBE": -3.95, "PBEsol": -3.9}, "initial-state_part_in_r²SCAN_eV": -0.69, "final-state_part_in_r²SCAN_eV": -3.21}], "in_r²SCAN": {"bader_charge_without_and_with_the_hole_e": [-0.66, 0.01], "species'_gain_of_bader_electrons_with_the_hole": 0.84, "range_of_the_like_atoms'_initial-state_shifts_from_this_one_eV": [0.0, 0.09], "correction_for_the_hole's_images_already_included_eV": -0.12}}, {"line": "Ti 2p3/2", "atom": "Ti5", "which_is": "surface Ti bonded to 3 O, and to 2 F of the species", "atoms_like_it_with_itself": 1, "bond_lengths_ang": {"O": [1.83, 1.83, 2.28], "species F": [1.81, 1.81]}, "height_over_the_clean_face's_outermost_heavy_atom_ang": 1.0, "binding_energy_eV": {"r²SCAN": 456.49, "RPBE": 456.35, "PBEsol": 456.32}, "shifts": [{"from": "the substrate's own line", "eV": {"r²SCAN": 1.76, "RPBE": 1.6, "PBEsol": 1.56}, "initial-state_part_in_r²SCAN_eV": 1.74, "final-state_part_in_r²SCAN_eV": 0.02}], "in_r²SCAN": {"bader_charge_without_and_with_the_hole_e": [2.31, 1.96], "correction_for_the_hole's_images_already_included_eV": 0.0}}], "agreement_of_the_functionals": {"shifts_whose_sign_they_agree_on": 5, "shifts_whose_sign_they_disagree_on": 0, "their_mean_span": "0.16 eV, or 3% of the shifts' mean size"}, "clean_face's_top_atoms'_binding_energies_in_r²SCAN_eV": ["Ti bonded to 3 O and 3 N, 1.1 Å deep: 455.04", "Ti bonded to 6 N, 3.6 Å deep: 454.60"], "structure": {"about": "In Å, with z along the outward normal. The atoms with lines are numbered, and the rest of the species and the slab's nearest atoms follow.", "cell_ang": [[10.347, 0.0, 0.0], [-5.174, 8.961, 0.0], [0.0, 0.0, 24.0]], "atoms": ["F1 0.00 0.00 0.00", "S2 2.12 -2.03 0.08", "F3 3.71 -1.27 0.09", "F4 2.15 -1.93 1.64", "Ti5 0.51 0.99 -1.43", "F 2.90 -3.38 -0.06", "F 1.23 2.26 -0.37", "F 0.73 -2.90 0.17", "H 4.49 -0.90 -1.45", "H 1.97 3.52 -1.45", "O -0.56 2.13 -2.39", "O 2.03 0.64 -2.39", "H -0.77 -1.25 -1.47", "O -0.54 -0.84 -2.31", "H -3.15 3.64 -1.44", "O -3.13 6.63 -2.49", "O 2.05 3.66 -2.41", "O 4.62 -0.84 -2.41", "O -0.54 5.13 -2.53", "O -5.71 5.16 -2.52", "O -3.13 3.65 -2.40", "Ti 2.88 2.09 -3.56", "Ti 0.27 3.60 -3.56", "Ti -2.21 5.22 -3.50"]}, "run_times": ["the ground state of a slab in VASP, in PBEsol and then RPBE and then r²SCAN (119 atoms): 3,981 s on 16 vCPUs (AMD EPYC).", "a core hole of a slab in VASP, in PBEsol and then RPBE and then r²SCAN, 5 runs (119 atoms): 3,073 to 6,441 s each on 16 vCPUs (AMD EPYC, Intel Xeon)."]}